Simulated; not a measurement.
{"formula": "ZrVSn", "space_group": "P4/nmm", "property": "Mössbauer parameters", "of": {"nucleus": "119Sn"}, "method": {"name": "r²SCAN", "program": "dft", "known_error": "In our tests its isomer shifts missed 27 measured ones by 0.12 mm/s on average, and its splittings were typically a quarter off, and too large for tin(II)."}, "notes": ["The parameters are for atoms at rest. Velocities are for the γ ray of 23.87 keV. The splitting has the sign of eQVzz, for the excited level's tabulated quadrupole moment Q of −132 mb (Stone, IAEA, INDC(NDS)-0833, 2021).", "The hyperfine field rests on the calculated magnetic order, leaves out its orbital and dipolar parts, and isn't given as a value. At Sb in Pd₂MnSb it was 15% too large (Phys. Rev. C 13, OSTI 7362589).", "The isomer shift is against CaSnO₃ or SnO₂, from the density at the nucleus by a straight line that is fitted to the measured shifts of 27 sites. How well it ranks similar crystals hasn't been tested.", "Spin–orbit coupling is left out, which can move the gradients at and beside Sn. In our tests it moved some heavy elements' by next to nothing, and Bi's in Bi₂Se₃ by over half.", "The gradients are those of the magnetic state, whose order, uneven filling of the orbitals or slight distortion can give a site a gradient or an asymmetry that the structure's symmetry forbids.", "The remaining notes are on the crystal's structure and ground state.", "r²SCAN's large moments on V made several metals' volumes over 5% too large in our tests."], "caution": "The crystal's structure or ground state is in some doubt; see the notes after the results.", "values": {"sites": {"Sn": {"isomer_shift_mm_per_s": 1.66, "quadrupole_splitting_mm_per_s": 0.15, "Vzz_1e21_V_per_m2": -1.84, "asymmetry": 0, "Vzz_axis": "along c (towards a neighbouring Zr)", "contact_hyperfine_field_T": null}}}, "structure": {"origin_choice": 2, "cell": {"a": 3.936, "c": 7.749}, "sites": [["Zr", "2c", 0.25, 0.25, 0.3652], ["V", "2a", 0.75, 0.25, 0], ["Sn", "2c", 0.25, 0.25, 0.7473]], "relaxed_in": "r²SCAN", "starting_structure": "a calculated one from the Alexandria database"}, "ground_state": {"method": "r²SCAN", "program": "dft", "energy_above_hull_meV_per_atom": 64, "magnetic_order": "antiferromagnetic"}, "notes_on_the_results": {"notes": ["At Sn the calculation gives a contact hyperfine field of zero.", "By Löwdin's projections, Sn's valence shell holds 1.34 s and 3.32 p electrons, of which the p orbital along the axis of Vzz holds 1.15 electrons, and the two across it 1.09 each on average. These counts move charge from anions to cations, so they compare only between sites with like neighbours, and to about 0.03 electron. In our tests an imbalance of under 0.2 electron followed the gradient poorly. In a few test crystals an s electron was worth about +3.6 mm/s of shift, and a p electron −0.4.", "The remaining notes are on the crystal's structure and ground state.", "Another structure of this formula, one built by analogy with a form of ZrVGe, in space group I4/mmm, lies 11 meV per atom below the crystal.", "Only some starts reach its moments, and DFT often gives such a metal moments that the real one lacks, so this one's may not be real."]}, "run_times": {"this_property": ["r²SCAN single point with electric field gradients, 2 runs (12 atoms, spin-polarised): 23 s (392 k-points) and 35 s (768 k-points) on 16 vCPUs (Intel Xeon).", "r²SCAN single point (12 atoms, 392 k-points, spin-polarised): 27 s on 16 vCPUs (Intel Xeon).", "Together these used 23 vCPU-minutes."]}}